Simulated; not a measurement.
{"formula": "BiB3O6", "space_group": "Pca2_1", "property": "infrared spectrum", "method": {"name": "r²SCAN, from the harmonic vibrations at Γ and the Born charges", "program": "dft", "known_error": "In our tests of r²SCAN on 200 measured infrared and Raman lines of 41 crystals, half of the frequencies were within 1.6% and nine in ten within 7%, soft ones worst, but no intensity was compared with a measurement."}, "notes": ["By symmetry, the optical modes are 30A2, seen in Raman spectra alone; and 29A1 + 29B1 + 29B2, seen in both Raman and infrared spectra.", "Only a few kinds of bond are examined in naming a mode's motion, so it may also stretch others.", "The lines are at their harmonic, transverse frequencies. Stability away from Γ wasn't calculated. Intensities are areas, averaged over directions and for a mole of the formula as it's written. A relative one has the largest as 100, and is null where symmetry forbids the line. Brackets give the direction of the field that is absorbed. Only the main shares of the kinetic energy are given.", "r²SCAN can greatly overstate the polar distortion of a salt of Pb or Bi, and the frequencies and the static permittivity may then be well off.", "The values leave out spin–orbit coupling.", "The remaining notes are on the crystal's structure and ground state.", "With spin–orbit coupling a gap in r²SCAN is usually too narrow, so it needn't be nearer the real one than the gap without."], "structure": {"cell": {"a": 18.464, "b": 4.461, "c": 4.288}, "sites": [["Bi", "4a", 0.1622, 0.1548, 0], ["B", "4a", 0.0016, 0.8245, 0.0808], ["B", "4a", 0.0723, 0.6717, 0.5529], ["B", "4a", 0.2128, 0.634, 0.5298], ["O", "4a", 0.0181, 0.8722, 0.7263], ["O", "4a", 0.0602, 0.3617, 0.628], ["O", "4a", 0.0679, 0.7365, 0.2231], ["O", "4a", 0.1458, 0.7572, 0.6621], ["O", "4a", 0.2116, 0.3093, 0.5374], ["O", "4a", 0.2244, 0.7466, 0.2114]], "relaxed_in": "r²SCAN", "starting_structure": "a calculated one from the Materials Project"}, "values": {"infrared_active_lines": 87, "strongest_line_cm-1": 1247, "its_intensity_km_per_mol": 880, "total_intensity_km_per_mol": 11241, "highest_polar_longitudinal_frequency_cm-1": 1331, "lines": [{"frequency_cm-1": 47, "symmetry": "B2 (∥ b)", "relative_intensity": 0, "raman_active": true, "kinetic_energy": "Bi 92%"}, {"frequency_cm-1": 50, "symmetry": "A1 (∥ c)", "relative_intensity": 1, "raman_active": true, "kinetic_energy": "Bi 85%"}, {"frequency_cm-1": 72, "symmetry": "A2", "relative_intensity": null, "raman_active": true, "kinetic_energy": "Bi 97%"}, {"frequency_cm-1": 73, "symmetry": "B1 (∥ a)", "relative_intensity": 0, "raman_active": true, "kinetic_energy": "Bi 80%"}, {"frequency_cm-1": 74, "symmetry": "B1 (∥ a)", "relative_intensity": 0, "raman_active": true, "kinetic_energy": "Bi 92%"}, {"frequency_cm-1": 76, "symmetry": "A2", "relative_intensity": null, "raman_active": true, "kinetic_energy": "Bi 96%"}, {"frequency_cm-1": 92, "symmetry": "A2", "relative_intensity": null, "raman_active": true, "kinetic_energy": "Bi 73%, O 21%"}, {"frequency_cm-1": 100, "symmetry": "A1 (∥ c)", "relative_intensity": 27, "raman_active": true, "kinetic_energy": "O 48%, Bi 36%, B 16%"}, {"frequency_cm-1": 113, "symmetry": "B1 (∥ a)", "relative_intensity": 3, "raman_active": true, "kinetic_energy": "O 55%, Bi 26%, B 20%"}, {"frequency_cm-1": 113, "symmetry": "B2 (∥ b)", "relative_intensity": 16, "raman_active": true, "kinetic_energy": "O 51%, Bi 30%, B 18%"}, {"frequency_cm-1": 118, "symmetry": "B1 (∥ a)", "relative_intensity": 23, "raman_active": true, "kinetic_energy": "O 49%, Bi 37%"}, {"frequency_cm-1": 121, "symmetry": "B2 (∥ b)", "relative_intensity": 0, "raman_active": true, "kinetic_energy": "Bi 87%"}, {"frequency_cm-1": 127, "symmetry": "A2", "relative_intensity": null, "raman_active": true, "kinetic_energy": "O 56%, Bi 24%, B 20%"}, {"frequency_cm-1": 128, "symmetry": "A1 (∥ c)", "relative_intensity": 2, "raman_active": true, "kinetic_energy": "Bi 97%"}, {"frequency_cm-1": 168, "symmetry": "B2 (∥ b)", "relative_intensity": 5, "raman_active": true, "kinetic_energy": "O 74%, B 17%"}, {"frequency_cm-1": 185, "symmetry": "A1 (∥ c)", "relative_intensity": 7, "raman_active": true, "kinetic_energy": "O 78%"}, {"frequency_cm-1": 206, "symmetry": "B2 (∥ b)", "relative_intensity": 1, "raman_active": true, "kinetic_energy": "O 71%, B 24%"}, {"frequency_cm-1": 227, "symmetry": "A2", "relative_intensity": null, "raman_active": true, "kinetic_energy": "O 91%"}, {"frequency_cm-1": 231, "symmetry": "B2 (∥ b)", "relative_intensity": 20, "raman_active": true, "kinetic_energy": "O 76%"}, {"frequency_cm-1": 232, "symmetry": "A1 (∥ c)", "relative_intensity": 10, "raman_active": true, "kinetic_energy": "O 78%, B 16%"}, {"frequency_cm-1": 237, "symmetry": "A1 (∥ c)", "relative_intensity": 4, "raman_active": true, "kinetic_energy": "O 91%"}, {"frequency_cm-1": 247, "symmetry": "B1 (∥ a)", "relative_intensity": 0, "raman_active": true, "kinetic_energy": "O 98%"}, {"frequency_cm-1": 252, "symmetry": "B2 (∥ b)", "relative_intensity": 0, "raman_active": true, "kinetic_energy": "O 97%"}, {"frequency_cm-1": 273, "symmetry": "A2", "relative_intensity": null, "raman_active": true, "kinetic_energy": "O 84%"}, {"frequency_cm-1": 295, "symmetry": "A2", "relative_intensity": null, "raman_active": true, "kinetic_energy": "O 79%, B 17%"}, {"frequency_cm-1": 296, "symmetry": "B1 (∥ a)", "relative_intensity": 0, "raman_active": true, "kinetic_energy": "O 90%"}, {"frequency_cm-1": 304, "symmetry": "A1 (∥ c)", "relative_intensity": 12, "raman_active": true, "kinetic_energy": "O 91%"}, {"frequency_cm-1": 314, "symmetry": "B2 (∥ b)", "relative_intensity": 0, "raman_active": true, "kinetic_energy": "O 93%"}, {"frequency_cm-1": 329, "symmetry": "B1 (∥ a)", "relative_intensity": 3, "raman_active": true, "kinetic_energy": "O 97%"}, {"frequency_cm-1": 330, "symmetry": "A1 (∥ c)", "relative_intensity": 0, "raman_active": true, "kinetic_energy": "O 92%"}, {"frequency_cm-1": 338, "symmetry": "A2", "relative_intensity": null, "raman_active": true, "kinetic_energy": "O 95%"}, {"frequency_cm-1": 362, "symmetry": "B1 (∥ a)", "relative_intensity": 8, "raman_active": true, "kinetic_energy": "O 77%, B 21%"}, {"frequency_cm-1": 366, "symmetry": "A2", "relative_intensity": null, "raman_active": true, "kinetic_energy": "O 86%"}, {"frequency_cm-1": 394, "symmetry": "A1 (∥ c)", "relative_intensity": 0, "raman_active": true, "kinetic_energy": "O 93%"}, {"frequency_cm-1": 394, "symmetry": "B2 (∥ b)", "relative_intensity": 0, "raman_active": true, "kinetic_energy": "O 89%"}, {"frequency_cm-1": 395, "symmetry": "B1 (∥ a)", "relative_intensity": 0, "raman_active": true, "kinetic_energy": "O 83%, B 17%"}, {"frequency_cm-1": 403, "symmetry": "B2 (∥ b)", "relative_intensity": 1, "raman_active": true, "kinetic_energy": "O 90%"}, {"frequency_cm-1": 414, "symmetry": "A2", "relative_intensity": null, "raman_active": true, "kinetic_energy": "O 95%"}, {"frequency_cm-1": 417, "symmetry": "A1 (∥ c)", "relative_intensity": 2, "raman_active": true, "kinetic_energy": "O 95%"}, {"frequency_cm-1": 467, "symmetry": "A2", "relative_intensity": null, "raman_active": true, "kinetic_energy": "O 91%"}, {"frequency_cm-1": 467, "symmetry": "A1 (∥ c)", "relative_intensity": 1, "raman_active": true, "kinetic_energy": "O 92%"}, {"frequency_cm-1": 488, "symmetry": "B2 (∥ b)", "relative_intensity": 0, "raman_active": true, "kinetic_energy": "O 96%"}, {"frequency_cm-1": 489, "symmetry": "B1 (∥ a)", "relative_intensity": 1, "raman_active": true, "kinetic_energy": "O 96%"}, {"frequency_cm-1": 498, "symmetry": "A1 (∥ c)", "relative_intensity": 6, "raman_active": true, "kinetic_energy": "O 76%, B 24%"}, {"frequency_cm-1": 499, "symmetry": "B1 (∥ a)", "relative_intensity": 1, "raman_active": true, "kinetic_energy": "O 94%"}, {"frequency_cm-1": 499, "symmetry": "B2 (∥ b)", "relative_intensity": 2, "raman_active": true, "kinetic_energy": "O 94%"}, {"frequency_cm-1": 514, "symmetry": "A2", "relative_intensity": null, "raman_active": true, "kinetic_energy": "O 79%, B 21%"}, {"frequency_cm-1": 529, "symmetry": "B1 (∥ a)", "relative_intensity": 6, "raman_active": true, "kinetic_energy": "O 87%"}, {"frequency_cm-1": 532, "symmetry": "A2", "relative_intensity": null, "raman_active": true, "kinetic_energy": "O 76%, B 23%"}, {"frequency_cm-1": 532, "symmetry": "A1 (∥ c)", "relative_intensity": 2, "raman_active": true, "kinetic_energy": "O 64%, B 36%"}, {"frequency_cm-1": 546, "symmetry": "B2 (∥ b)", "relative_intensity": 0, "raman_active": true, "kinetic_energy": "O 86%"}, {"frequency_cm-1": 559, "symmetry": "A2", "relative_intensity": null, "raman_active": true, "kinetic_energy": "O 81%, B 19%"}, {"frequency_cm-1": 567, "symmetry": "A1 (∥ c)", "relative_intensity": 4, "raman_active": true, "kinetic_energy": "O 84%, B 16%"}, {"frequency_cm-1": 580, "symmetry": "B1 (∥ a)", "relative_intensity": 3, "raman_active": true, "kinetic_energy": "O 86%"}, {"frequency_cm-1": 590, "symmetry": "A2", "relative_intensity": null, "raman_active": true, "kinetic_energy": "O 76%, B 24%"}, {"frequency_cm-1": 603, "symmetry": "B1 (∥ a)", "relative_intensity": 0, "raman_active": true, "kinetic_energy": "O 76%, B 24%"}, {"frequency_cm-1": 606, "symmetry": "B2 (∥ b)", "relative_intensity": 14, "raman_active": true, "kinetic_energy": "O 78%, B 22%"}, {"frequency_cm-1": 609, "symmetry": "A1 (∥ c)", "relative_intensity": 1, "raman_active": true, "kinetic_energy": "O 66%, B 34%"}, {"frequency_cm-1": 617, "symmetry": "A2", "relative_intensity": null, "raman_active": true, "kinetic_energy": "O 84%, B 16%"}, {"frequency_cm-1": 621, "symmetry": "B1 (∥ a)", "relative_intensity": 0, "raman_active": true, "kinetic_energy": "O 79%, B 21%"}, {"frequency_cm-1": 624, "symmetry": "B2 (∥ b)", "relative_intensity": 2, "raman_active": true, "kinetic_energy": "O 62%, B 38%"}, {"frequency_cm-1": 632, "symmetry": "A2", "relative_intensity": null, "raman_active": true, "kinetic_energy": "B 71%, O 29%", "motion": "stretches B–O"}, {"frequency_cm-1": 633, "symmetry": "A1 (∥ c)", "relative_intensity": 35, "raman_active": true, "kinetic_energy": "B 74%, O 26%", "motion": "stretches B–O"}, {"frequency_cm-1": 667, "symmetry": "B2 (∥ b)", "relative_intensity": 0, "raman_active": true, "kinetic_energy": "O 69%, B 30%"}, {"frequency_cm-1": 700, "symmetry": "A1 (∥ c)", "relative_intensity": 19, "raman_active": true, "kinetic_energy": "O 82%, B 18%"}, {"frequency_cm-1": 705, "symmetry": "B1 (∥ a)", "relative_intensity": 11, "raman_active": true, "kinetic_energy": "O 56%, B 44%"}, {"frequency_cm-1": 708, "symmetry": "A2", "relative_intensity": null, "raman_active": true, "kinetic_energy": "O 78%, B 22%"}, {"frequency_cm-1": 721, "symmetry": "A1 (∥ c)", "relative_intensity": 14, "raman_active": true, "kinetic_energy": "O 83%, B 17%", "motion": "stretches B–O"}, {"frequency_cm-1": 727, "symmetry": "A2", "relative_intensity": null, "raman_active": true, "kinetic_energy": "O 68%, B 32%", "motion": "stretches B–O"}, {"frequency_cm-1": 734, "symmetry": "B2 (∥ b)", "relative_intensity": 0, "raman_active": true, "kinetic_energy": "O 64%, B 36%", "motion": "stretches B–O"}, {"frequency_cm-1": 741, "symmetry": "B1 (∥ a)", "relative_intensity": 35, "raman_active": true, "kinetic_energy": "O 76%, B 24%"}, {"frequency_cm-1": 748, "symmetry": "A1 (∥ c)", "relative_intensity": 60, "raman_active": true, "kinetic_energy": "O 60%, B 40%", "motion": "stretches B–O"}, {"frequency_cm-1": 767, "symmetry": "B1 (∥ a)", "relative_intensity": 9, "raman_active": true, "kinetic_energy": "O 68%, B 32%", "motion": "stretches B–O"}, {"frequency_cm-1": 770, "symmetry": "A2", "relative_intensity": null, "raman_active": true, "kinetic_energy": "O 80%, B 20%"}, {"frequency_cm-1": 778, "symmetry": "B2 (∥ b)", "relative_intensity": 39, "raman_active": true, "kinetic_energy": "O 74%, B 26%", "motion": "stretches B–O"}, {"frequency_cm-1": 788, "symmetry": "A1 (∥ c)", "relative_intensity": 0, "raman_active": true, "kinetic_energy": "O 95%"}, {"frequency_cm-1": 789, "symmetry": "B2 (∥ b)", "relative_intensity": 21, "raman_active": true, "kinetic_energy": "O 91%"}, {"frequency_cm-1": 803, "symmetry": "A2", "relative_intensity": null, "raman_active": true, "kinetic_energy": "O 87%"}, {"frequency_cm-1": 806, "symmetry": "A1 (∥ c)", "relative_intensity": 3, "raman_active": true, "kinetic_energy": "O 89%"}, {"frequency_cm-1": 810, "symmetry": "B1 (∥ a)", "relative_intensity": 5, "raman_active": true, "kinetic_energy": "O 77%, B 23%", "motion": "stretches B–O"}, {"frequency_cm-1": 811, "symmetry": "B2 (∥ b)", "relative_intensity": 30, "raman_active": true, "kinetic_energy": "O 83%, B 17%", "motion": "stretches B–O"}, {"frequency_cm-1": 871, "symmetry": "B1 (∥ a)", "relative_intensity": 48, "raman_active": true, "kinetic_energy": "O 73%, B 27%", "motion": "stretches B–O"}, {"frequency_cm-1": 874, "symmetry": "A2", "relative_intensity": null, "raman_active": true, "kinetic_energy": "O 71%, B 29%"}, {"frequency_cm-1": 878, "symmetry": "B2 (∥ b)", "relative_intensity": 5, "raman_active": true, "kinetic_energy": "B 63%, O 37%", "motion": "stretches B–O"}, {"frequency_cm-1": 878, "symmetry": "A1 (∥ c)", "relative_intensity": 62, "raman_active": true, "kinetic_energy": "B 63%, O 37%", "motion": "stretches B–O"}, {"frequency_cm-1": 886, "symmetry": "B1 (∥ a)", "relative_intensity": 50, "raman_active": true, "kinetic_energy": "O 61%, B 39%", "motion": "stretches B–O"}, {"frequency_cm-1": 900, "symmetry": "A1 (∥ c)", "relative_intensity": 2, "raman_active": true, "kinetic_energy": "B 58%, O 42%", "motion": "stretches B–O"}, {"frequency_cm-1": 901, "symmetry": "B2 (∥ b)", "relative_intensity": 24, "raman_active": true, "kinetic_energy": "O 68%, B 32%", "motion": "stretches B–O"}, {"frequency_cm-1": 917, "symmetry": "A2", "relative_intensity": null, "raman_active": true, "kinetic_energy": "B 63%, O 37%", "motion": "stretches B–O"}, {"frequency_cm-1": 930, "symmetry": "B1 (∥ a)", "relative_intensity": 0, "raman_active": true, "kinetic_energy": "B 79%, O 21%", "motion": "stretches B–O"}, {"frequency_cm-1": 930, "symmetry": "B1 (∥ a)", "relative_intensity": 43, "raman_active": true, "kinetic_energy": "B 51%, O 49%", "motion": "stretches B–O"}, {"frequency_cm-1": 934, "symmetry": "B2 (∥ b)", "relative_intensity": 42, "raman_active": true, "kinetic_energy": "B 83%, O 17%", "motion": "stretches B–O"}, {"frequency_cm-1": 945, "symmetry": "B2 (∥ b)", "relative_intensity": 0, "raman_active": true, "kinetic_energy": "B 76%, O 24%", "motion": "stretches B–O"}, {"frequency_cm-1": 954, "symmetry": "A2", "relative_intensity": null, "raman_active": true, "kinetic_energy": "B 76%, O 24%", "motion": "stretches B–O"}, {"frequency_cm-1": 958, "symmetry": "B1 (∥ a)", "relative_intensity": 38, "raman_active": true, "kinetic_energy": "B 56%, O 44%", "motion": "stretches B–O"}, {"frequency_cm-1": 968, "symmetry": "A1 (∥ c)", "relative_intensity": 59, "raman_active": true, "kinetic_energy": "B 80%, O 20%", "motion": "stretches B–O"}, {"frequency_cm-1": 974, "symmetry": "B1 (∥ a)", "relative_intensity": 11, "raman_active": true, "kinetic_energy": "B 74%, O 26%", "motion": "stretches B–O"}, {"frequency_cm-1": 980, "symmetry": "A2", "relative_intensity": null, "raman_active": true, "kinetic_energy": "O 60%, B 40%", "motion": "stretches B–O"}, {"frequency_cm-1": 984, "symmetry": "B2 (∥ b)", "relative_intensity": 12, "raman_active": true, "kinetic_energy": "B 66%, O 33%", "motion": "stretches B–O"}, {"frequency_cm-1": 1007, "symmetry": "B1 (∥ a)", "relative_intensity": 9, "raman_active": true, "kinetic_energy": "B 68%, O 32%", "motion": "stretches B–O"}, {"frequency_cm-1": 1008, "symmetry": "A1 (∥ c)", "relative_intensity": 39, "raman_active": true, "kinetic_energy": "B 73%, O 26%", "motion": "stretches B–O"}, {"frequency_cm-1": 1010, "symmetry": "A2", "relative_intensity": null, "raman_active": true, "kinetic_energy": "B 76%, O 24%", "motion": "stretches B–O"}, {"frequency_cm-1": 1025, "symmetry": "B2 (∥ b)", "relative_intensity": 75, "raman_active": true, "kinetic_energy": "B 81%, O 19%", "motion": "stretches B–O"}, {"frequency_cm-1": 1036, "symmetry": "A2", "relative_intensity": null, "raman_active": true, "kinetic_energy": "B 72%, O 28%", "motion": "stretches B–O"}, {"frequency_cm-1": 1039, "symmetry": "A1 (∥ c)", "relative_intensity": 37, "raman_active": true, "kinetic_energy": "B 72%, O 28%", "motion": "stretches B–O"}, {"frequency_cm-1": 1040, "symmetry": "A1 (∥ c)", "relative_intensity": 0, "raman_active": true, "kinetic_energy": "B 60%, O 40%", "motion": "stretches B–O"}, {"frequency_cm-1": 1040, "symmetry": "B1 (∥ a)", "relative_intensity": 21, "raman_active": true, "kinetic_energy": "B 77%, O 23%", "motion": "stretches B–O"}, {"frequency_cm-1": 1043, "symmetry": "B2 (∥ b)", "relative_intensity": 46, "raman_active": true, "kinetic_energy": "B 59%, O 40%", "motion": "stretches B–O"}, {"frequency_cm-1": 1074, "symmetry": "A2", "relative_intensity": null, "raman_active": true, "kinetic_energy": "B 66%, O 34%", "motion": "stretches B–O"}, {"frequency_cm-1": 1085, "symmetry": "B1 (∥ a)", "relative_intensity": 0, "raman_active": true, "kinetic_energy": "B 58%, O 42%", "motion": "stretches B–O"}, {"frequency_cm-1": 1086, "symmetry": "B2 (∥ b)", "relative_intensity": 61, "raman_active": true, "kinetic_energy": "B 58%, O 42%", "motion": "stretches B–O"}, {"frequency_cm-1": 1090, "symmetry": "A1 (∥ c)", "relative_intensity": 0, "raman_active": true, "kinetic_energy": "B 77%, O 23%", "motion": "stretches B–O"}, {"frequency_cm-1": 1091, "symmetry": "A2", "relative_intensity": null, "raman_active": true, "kinetic_energy": "B 77%, O 23%", "motion": "stretches B–O"}, {"frequency_cm-1": 1126, "symmetry": "A1 (∥ c)", "relative_intensity": 15, "raman_active": true, "kinetic_energy": "O 57%, B 43%", "motion": "stretches B–O"}, {"frequency_cm-1": 1128, "symmetry": "A2", "relative_intensity": null, "raman_active": true, "kinetic_energy": "O 56%, B 44%", "motion": "stretches B–O"}, {"frequency_cm-1": 1247, "symmetry": "B1 (∥ a)", "relative_intensity": 100, "raman_active": true, "kinetic_energy": "B 63%, O 37%", "motion": "stretches B–O"}, {"frequency_cm-1": 1328, "symmetry": "B2 (∥ b)", "relative_intensity": 3, "raman_active": true, "kinetic_energy": "B 66%, O 34%", "motion": "stretches B–O"}]}, "ground_state": {"method": "r²SCAN", "program": "dft", "energy_above_hull_meV_per_atom": 0, "magnetic_order": "none"}, "notes_on_the_results": {"notes": ["The Born charges, as means over directions and each element's atoms, are 4.68 for Bi, 2.63 for B and −2.09 for O. A line's dipole needn't follow from the mean Born charges, since their principal values run from 1.93 to 3.47 for B and from −2.95 to −1.24 for O.", "The remaining notes are on the crystal's structure and ground state.", "Without spin–orbit coupling, a wide gap in r²SCAN of an oxide of Bi is typically within about 10% of the measured edge of absorption."]}, "run_times": {"this_property": ["r²SCAN DFPT Γ-point phonons, permittivity and Born charges with their ground state (40 atoms, 30 k-points, further k-points of its own for the field's response): 2.3 min on 16 vCPUs (AMD EPYC)."]}}